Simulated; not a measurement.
{"formula": "ZrI3", "space_group": "Pmmn", "property": "relaxed structure and ground state", "method": {"name": "r²SCAN-L", "program": "VASP 6.6.1", "in_general": "The crystal is relaxed with density functional theory in VASP, a plane-wave PAW code, using r²SCAN-L, a meta-GGA functional that takes the density's Laplacian in place of the orbitals' kinetic energy, with spin. DFT starts from a learned potential's guess (PET-MAD or PET-OMat) where that lies near the starting structure, and from the starting structure too where the guess goes far. A few collinear magnetic orders are tried wherever a moment survives, and the relaxation keeps the starting symmetry unless such an order lowers it. All this is at 0 K, for perfectly ordered crystals, without zero-point energy, spin–orbit coupling, a Hubbard U or long-range dispersion forces. VASP gives the energies, forces and stresses, and our own optimiser moves the atoms and the cell, with the stress corrected for the finite cutoff. With moments it converges badly in VASP at these settings. In our tests on 16 small magnets a tenth of its runs failed, and only four crystals had a result after four or more hours on 16 CPUs. Four elements that it doesn't take here converged in it to energies that seem too low by over 0.1 eV per atom, and a compound could do the same.", "caveats": ["Spin–orbit coupling, which is left out, may narrow or close this gap. In our tests on 207 iodides, pooled over methods from PBE and r²SCAN to hybrids and G₀W₀, it took 0.2 eV off the gap in the median, and up to 0.5.", "In our tests this functional took one or more elements, which it isn't run on, to energies that seem too low by over 0.1 eV per atom. A compound could do the same.", "An early structure has it in P6₃/mcm. This is the later one, in Pmmn, with Zr in pairs."]}, "structure": {"origin_choice": 2, "cell": {"a": 6.682, "b": 13.088, "c": 7.565}, "sites": [["Zr", "4f", 0.0195, 0.25, 0.2456], ["I", "2a", 0.25, 0.25, 0.9233], ["I", "2b", 0.25, 0.75, 0.4437], ["I", "4e", 0.25, 0.0887, 0.4073], ["I", "4e", 0.25, 0.5945, 0.9091]], "relaxed_in": "r²SCAN-L", "starting_structure": "a calculated one from the Materials Project", "before_relaxation": {"space_group": "Pmmn", "origin_choice": 2, "cell": {"a": 6.68, "b": 13.194, "c": 7.6}, "sites": [["Zr", "4f", 0.0178, 0.25, 0.2469], ["I", "2a", 0.25, 0.25, 0.9266], ["I", "2b", 0.25, 0.75, 0.4424], ["I", "4e", 0.25, 0.0904, 0.4076], ["I", "4e", 0.25, 0.595, 0.9081]]}}, "values": {"volume_Å3_per_atom": 41.35, "density_g_per_cm3": 4.74, "formation_energy_eV_per_atom": -1.078, "band_gap_eV": 0.39, "least_direct_gap_eV": 0.46, "magnetic_order": "none"}, "notes_on_the_results": {"notes": ["Relaxed ZrI₃: space group Pmmn, 16 atoms in the primitive cell, 41.35 Å³ per atom, 4.74 g/cm³", "Neighbours: Zr has 6 I (1 at 2.88, 2 at 2.89 and 3 at 2.96 Å) and 2 Zr at 3.08 and 3.60 Å [ZrI₆ octahedron, angles 87 to 94°]. I1 has 2 Zr at 2.88 Å (65° apart). I2 has 2 Zr at 2.96 Å (75° apart). I3 has 2 Zr at 2.89 Å (65° apart). I4 has 2 Zr at 2.96 Å (75° apart).", "The strongest bonds, judged by their lengths, form chains, and the shortest contact between those is I–I at 4.30 Å.", "Formation energy: −1.078 eV per atom, from hcp Zr (space group P6_3/mmc) and solid I₂ (space group Cmce).", "Magnetism: no moments. No lower state came from starting with parallel or opposed spins.", "Band gap (r²SCAN-L): 0.39 eV, indirect, from the zone-boundary point k = (0.5, 0.5, 0.5) to the zone-boundary point k = (0, 0.5, 0.5). The least direct gap is 0.46 eV, at the zone-boundary point k = (0.5, 0.5, 0.5). Spin–orbit coupling, which is left out, may narrow or close this gap. In our tests on 207 iodides, pooled over methods from PBE and r²SCAN to hybrids and G₀W₀, it took 0.2 eV off the gap in the median, and up to 0.5. Here k is in the reciprocal axes of the conventional cell."]}, "run_times": {"this_calculation": ["The learned potential PET-MAD, first guess at the structure, which DFT may not use (16 atoms): 13 s on 4 vCPUs (AMD EPYC).", "VASP, r²SCAN-L single point, 3 runs (16 atoms, light settings): from 5.0 min (18 k-points) to 13 min (18 k-points, spin-polarised) on 4 vCPUs, summing to 27 min.", "VASP, r²SCAN-L single point (16 atoms, 32 k-points): 5.6 min on 16 vCPUs (AMD EPYC).", "The learned potential PET-OMat, finite-difference Hessian to precondition DFT's relaxation, 2 runs (16 atoms): 7 to 11 s each on 4 vCPUs.", "VASP, r²SCAN-L relaxation, 2 runs (16 atoms): 8.7 min (36 k-points, 3 steps) and 10 min (18 k-points, 5 steps) on 16 vCPUs (AMD EPYC).", "VASP, r²SCAN-L single point with band energies (16 atoms, 36 k-points, bands at 113 k-points): 15 min on 16 vCPUs (AMD EPYC).", "Together these used 12 vCPU-hours."]}}